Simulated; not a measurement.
{"material": "amorphous SiO₂/largely crystalline HfO₂ with an oxide layer of Hg, at 3.6×10¹⁴ cations/cm²", "family": "thinner and thicker dipole layers between amorphous silica and largely crystalline hafnia", "design": {"dopant": "Hg", "codopant": null, "share": 50, "cations": 4}, "added_cations_1e14_per_cm2": {"Hg": 3.63}, "method": "Learned potentials made this structure. NEP89 quenched the two films, and PET-MAD relaxed them, and then, with every mass set to 25 u, melted the middle of the stack at 5000 K, held it at 3200 K for 4.5 ps, cooled it to 1400 K in 9 ps and then to 100 K, and relaxed it. r²SCAN at 500 eV (PAW, Γ point, dipole correction) then relaxed it for up to 12 steps, towards 0.12 eV/Å. Atoms tagged 0 stayed where the potentials put them, and those tagged 2 moved as one body. The undoped stacks' and crystalline oxides' values were calculated beforehand in the DFT code, with the same PAW files. A threshold shift is the vacuum step of a blank, which is the same stack with a layer of HfO₂, less this stack's. The blank's layer has as many cations as this one. What HSE06 adds to the blank is taken from a blank with eight. No cell was tested for whether bonds still join the silica to the hafnia.", "check_against_measurements": "At this dose the method failed its check. With La, Al and Y, mean shifts from the blank were 0.165 V off, where predicting no shift gives 0.166, though the three came out in the measured order. From the stack with no layer, which wasn't the check's zero, they were 0.05 V off. The measured values were interpolated or scaled from other doses, and the other elements and quantities are unchecked at this one. No measured shift was compared for Hg.", "limits": "There is no silicon channel, gate metal or fixed charge, and the layer was put at the interface by hand. The potentials have no explicit long-range electrostatics. PET-MAD's energies favour large dipoles more than r²SCAN's do, so it probably exaggerates differences between layers. The slab's free faces can set its gap. The melt's height is fixed by an assumed volume for each oxide, which the added thickness mostly repeats.", "note": "This is one small glass. Its step scatters from glass to glass by 0.6 to 1.2 V, depending on the layer, so only the mean of many is a prediction. A state's shares are as the DFT code divides it among the atoms, and another division would give other shares.", "zero_of_the_shifts": "The blank only adds HfO₂ to HfO₂, which should shift nothing, yet its vacuum step lies 0.21 ± 0.05 V from that of the stack with no layer, for an unknown cause. So the zero of these shifts is unsure by about that much, and those from the blank were mostly more negative than the measured ones.", "threshold_shift_of_all_cells_V": {"mean": -0.625, "standard_error": 0.087, "cells": 96, "mean_from_the_stack_with_no_layer": -0.365}, "r2SCAN": {"vacuum_step_hafnia_less_silica_eV": -0.315, "slab_gap_eV": 2.884, "highest_filled_state_shares": {"O": 0.95, "Si": 0.0, "Hf": 0.05, "Hg": 0.0}, "lowest_empty_state_shares": {"O": 0.53, "Si": 0.04, "Hf": 0.04, "Hg": 0.4}, "threshold_shift_V": -0.377, "largest_force_left_eV_per_angstrom": 0.088, "dopants": {"Hg": {"effective_coordination_number": 2.74, "oxygen_bond_angstrom": 2.099, "share_of_its_oxygens_on_Si": 0.5, "share_of_its_oxygens_on_Hf": 0.6}}, "Si_O_Si_bridges": 44, "oxygens_on_one_Si": 8, "O_O_bonds": 0}, "structure_from_the_learned_potentials": {"cell_angstrom": [10.5, 10.5, 28.0], "elements": "O Si O O Si O O O O O O O Si Si O O Si Si O O Si O O O O O O Si Si O Si Si O Si Si Si O Si O O O Si Si O O O O O Si Si O O Si Si O O O O O O Si O O O O Si O O O O Si O O O O Hf O O Hf O O O O O O O Hf O O O O O O Hf O O O O Hf O O O Hf Hf O O Hf Hf O O O O O O O O Hf O Hf O Hf Hf O Hf O Hf O Hf O Hf Hf O Hf O O Hf O Hf Hf O O Hf O Hf O O O Hg O Hg Hg Hg", "tags": "11101010001001110000010010011111101100010101111100010010000101001011001012222211221111222121212211221211112221111112122212222121211121212221121111111111", "positions_angstrom": [[1.18, 3.815, 11.928], [1.814, 7.992, 11.908], [1.391, 8.797, 15.722], [10.174, 3.996, 5.301], [4.819, 1.85, 11.411], [6.128, 1.006, 5.779], [5.905, 1.267, 10.401], [4.032, 7.667, 8.402], [0.287, 7.834, 7.617], [8.171, 8.088, 7.967], [4.315, 0.479, 12.221], [9.475, 1.37, 5.692], [5.433, 10.312, 6.673], [3.07, 3.772, 9.505], [9.819, 8.633, 9.945], [8.899, 10.401, 11.766], [9.619, 8.668, 8.367], [2.504, 10.096, 6.935], [2.319, 4.42, 5.68], [2.261, 8.677, 6.133], [0.765, 8.012, 6.073], [6.882, 7.072, 10.038], [1.303, 0.606, 6.562], [10.314, 9.224, 5.462], [8.389, 7.882, 12.016], [5.412, 8.695, 6.356], [7.575, 3.194, 5.603], [2.306, 4.99, 12.021], [4.472, 9.4, 11.885], [2.985, 5.052, 10.526], [6.88, 7.38, 11.652], [8.806, 1.371, 11.019], [9.982, 4.228, 9.973], [4.936, 7.294, 7.098], [1.196, 1.818, 15.747], [0.546, 3.164, 10.576], [6.409, 2.52, 7.905], [6.594, 1.3, 8.967], [6.242, 6.45, 7.545], [1.63, 3.045, 9.383], [8.523, 5.543, 8.525], [9.496, 8.924, 11.49], [10.264, 0.127, 6.346], [8.142, 1.255, 9.526], [10.387, 1.735, 10.822], [3.121, 8.735, 12.665], [4.351, 2.501, 17.13], [5.809, 8.535, 12.19], [9.132, 2.937, 6.01], [0.816, 5.0, 5.933], [6.099, 10.469, 8.156], [2.128, 7.956, 10.324], [6.217, 2.586, 6.28], [9.75, 4.507, 8.399], [1.681, 6.459, 12.384], [9.269, 3.171, 7.614], [0.504, 5.069, 7.531], [4.152, 6.164, 6.222], [0.719, 6.55, 5.369], [4.326, 9.31, 10.302], [3.755, 4.588, 6.452], [2.385, 1.117, 14.825], [2.544, 9.824, 8.527], [3.454, 4.271, 8.016], [3.676, 9.426, 17.166], [7.463, 6.754, 8.538], [3.904, 2.641, 10.31], [8.145, 2.416, 12.037], [3.888, 0.28, 6.532], [4.923, 3.544, 5.954], [3.225, 8.646, 9.361], [9.679, 10.195, 7.809], [9.228, 0.73, 19.092], [2.768, 2.478, 20.679], [0.042, 2.47, 20.874], [4.172, 7.72, 21.169], [2.8, 0.721, 22.63], [8.052, 0.722, 22.63], [0.067, 4.361, 17.132], [1.599, 1.494, 17.302], [0.036, 5.966, 20.878], [8.046, 4.221, 22.644], [1.524, 4.046, 18.506], [5.96, 3.896, 15.369], [7.545, 0.29, 14.566], [6.988, 1.025, 17.882], [9.419, 4.217, 21.169], [2.796, 4.218, 22.639], [0.361, 0.715, 22.688], [3.327, 4.651, 13.227], [2.759, 5.964, 20.682], [3.918, 7.411, 18.992], [8.009, 5.964, 20.684], [8.035, 5.875, 18.496], [8.018, 2.48, 20.683], [0.042, 9.465, 20.87], [4.02, 4.238, 19.013], [6.238, 9.122, 17.808], [1.509, 2.469, 22.261], [8.048, 7.718, 22.634], [1.145, 6.356, 17.356], [5.607, 7.724, 22.699], [9.244, 10.042, 14.92], [3.148, 9.628, 15.281], [10.406, 1.069, 15.142], [5.291, 2.813, 12.586], [4.172, 4.221, 21.168], [6.76, 2.472, 22.266], [5.288, 9.469, 20.877], [4.035, 0.851, 19.069], [9.512, 8.061, 14.757], [9.206, 5.91, 16.834], [8.895, 7.744, 18.893], [6.881, 4.001, 18.409], [4.435, 7.957, 15.205], [0.357, 7.718, 22.694], [5.096, 0.459, 17.38], [5.612, 0.721, 22.691], [9.424, 7.716, 21.166], [5.605, 4.221, 22.698], [8.074, 9.659, 18.528], [4.178, 0.723, 21.165], [2.796, 7.718, 22.636], [6.756, 5.97, 22.269], [5.293, 2.473, 20.876], [8.262, 2.474, 18.509], [5.285, 5.972, 20.883], [10.345, 7.748, 16.488], [2.766, 9.468, 20.681], [2.66, 5.814, 18.563], [5.323, 4.342, 17.21], [1.128, 3.446, 15.659], [1.508, 9.465, 22.261], [9.246, 9.483, 16.887], [8.018, 9.468, 20.682], [2.848, 2.429, 18.543], [0.354, 4.216, 22.695], [9.429, 0.717, 21.164], [6.758, 9.47, 22.263], [4.799, 0.377, 15.425], [0.443, 8.786, 12.248], [1.504, 5.965, 22.265], [6.362, 6.315, 17.481], [4.864, 7.701, 17.274], [9.23, 2.9, 16.888], [9.356, 4.324, 19.03], [3.882, 5.787, 16.901], [3.959, 2.512, 14.308], [6.481, 6.042, 12.46], [6.933, 2.159, 14.891], [4.112, 6.258, 14.17], [7.319, 4.243, 12.146]]}, "structure_after_r2SCAN": {"cell_angstrom": [10.5, 10.5, 28.0], "elements": "O Si O O Si O O O O O O O Si Si O O Si Si O O Si O O O O O O Si Si O Si Si O Si Si Si O Si O O O Si Si O O O O O Si Si O O Si Si O O O O O O Si O O O O Si O O O O Si O O O O Hf O O Hf O O O O O O O Hf O O O O O O Hf O O O O Hf O O O Hf Hf O O Hf Hf O O O O O O O O Hf O Hf O Hf Hf O Hf O Hf O Hf O Hf Hf O Hf O O Hf O Hf Hf O O Hf O Hf O O O Hg O Hg Hg Hg", "tags": "11101010001001110000010010011111101100010101111100010010000101001011001012222211221111222121212211221211112221111112122212222121211121212221121111111111", "positions_angstrom": [[1.202, 3.801, 11.917], [1.822, 7.98, 11.9], [1.448, 8.802, 15.737], [10.174, 3.996, 5.301], [4.819, 1.853, 11.415], [6.128, 1.006, 5.779], [5.903, 1.282, 10.392], [4.032, 7.667, 8.402], [0.287, 7.834, 7.617], [8.171, 8.088, 7.967], [4.329, 0.476, 12.214], [9.475, 1.37, 5.692], [5.433, 10.312, 6.673], [3.074, 3.764, 9.506], [9.826, 8.616, 9.941], [8.911, 10.392, 11.738], [9.619, 8.668, 8.367], [2.504, 10.096, 6.935], [2.319, 4.42, 5.68], [2.261, 8.677, 6.133], [0.765, 8.012, 6.073], [6.884, 7.069, 10.035], [1.303, 0.606, 6.562], [10.314, 9.224, 5.462], [8.396, 7.872, 12.013], [5.412, 8.695, 6.356], [7.575, 3.194, 5.603], [2.326, 4.976, 12.025], [4.484, 9.4, 11.876], [3.001, 5.045, 10.527], [6.888, 7.371, 11.651], [8.815, 1.363, 11.004], [9.995, 4.228, 9.969], [4.936, 7.294, 7.098], [1.306, 1.802, 15.686], [0.557, 3.16, 10.568], [6.409, 2.52, 7.905], [6.594, 1.3, 8.967], [6.242, 6.45, 7.545], [1.632, 3.046, 9.368], [8.523, 5.543, 8.525], [9.501, 8.912, 11.483], [10.264, 0.127, 6.346], [8.142, 1.244, 9.513], [10.391, 1.734, 10.807], [3.134, 8.722, 12.634], [4.465, 2.492, 17.045], [5.823, 8.534, 12.164], [9.132, 2.937, 6.01], [0.816, 5.0, 5.933], [6.099, 10.469, 8.156], [2.13, 7.951, 10.314], [6.217, 2.586, 6.28], [9.75, 4.507, 8.399], [1.683, 6.444, 12.368], [9.269, 3.171, 7.614], [0.504, 5.069, 7.531], [4.152, 6.164, 6.222], [0.719, 6.55, 5.369], [4.33, 9.32, 10.294], [3.755, 4.588, 6.452], [2.487, 1.088, 14.771], [2.544, 9.824, 8.527], [3.454, 4.271, 8.016], [3.799, 9.407, 17.153], [7.463, 6.754, 8.538], [3.886, 2.622, 10.314], [8.152, 2.418, 12.006], [3.888, 0.28, 6.532], [4.923, 3.544, 5.954], [3.228, 8.649, 9.364], [9.679, 10.195, 7.809], [9.378, 0.706, 19.038], [2.925, 2.449, 20.62], [0.2, 2.441, 20.814], [4.33, 7.69, 21.11], [2.958, 0.692, 22.57], [8.209, 0.693, 22.571], [0.214, 4.333, 17.087], [1.722, 1.478, 17.241], [0.193, 5.937, 20.819], [8.203, 4.192, 22.585], [1.683, 4.023, 18.445], [6.15, 3.833, 15.342], [7.709, 0.229, 14.523], [7.132, 1.003, 17.839], [9.576, 4.188, 21.11], [2.953, 4.189, 22.58], [0.519, 0.686, 22.629], [3.342, 4.641, 13.23], [2.917, 5.935, 20.622], [4.079, 7.377, 18.928], [8.167, 5.935, 20.624], [8.171, 5.83, 18.446], [8.176, 2.451, 20.624], [0.2, 9.436, 20.811], [4.18, 4.206, 18.947], [6.372, 9.105, 17.744], [1.667, 2.44, 22.202], [8.206, 7.688, 22.575], [1.268, 6.342, 17.35], [5.765, 7.695, 22.64], [9.411, 9.984, 14.884], [3.203, 9.615, 15.3], [10.512, 1.064, 15.07], [5.32, 2.826, 12.562], [4.329, 4.192, 21.109], [6.918, 2.443, 22.207], [5.446, 9.44, 20.818], [4.193, 0.843, 19.005], [9.605, 7.981, 14.802], [9.325, 5.848, 16.783], [9.076, 7.718, 18.771], [7.034, 3.974, 18.351], [4.486, 7.939, 15.165], [0.515, 7.689, 22.634], [5.241, 0.423, 17.333], [5.769, 0.692, 22.632], [9.581, 7.686, 21.107], [5.762, 4.192, 22.638], [8.204, 9.656, 18.479], [4.335, 0.694, 21.106], [2.954, 7.688, 22.577], [6.913, 5.941, 22.21], [5.45, 2.444, 20.817], [8.419, 2.438, 18.456], [5.443, 5.943, 20.823], [10.396, 7.709, 16.549], [2.924, 9.439, 20.621], [2.812, 5.784, 18.512], [5.476, 4.326, 17.161], [1.26, 3.433, 15.591], [1.666, 9.436, 22.202], [9.363, 9.512, 16.846], [8.176, 9.439, 20.622], [2.993, 2.403, 18.481], [0.512, 4.187, 22.636], [9.586, 0.688, 21.104], [6.916, 9.44, 22.204], [4.904, 0.346, 15.387], [0.449, 8.777, 12.241], [1.662, 5.936, 22.206], [6.496, 6.287, 17.444], [5.006, 7.684, 17.217], [9.385, 2.866, 16.838], [9.513, 4.292, 18.972], [4.019, 5.757, 16.832], [4.122, 2.484, 14.382], [6.485, 6.036, 12.454], [7.097, 2.087, 14.877], [4.06, 6.25, 14.187], [7.306, 4.233, 12.155]]}, "run_times": ["melt and quench of 2 cells with the learned potential PET-MAD, 64 runs (152 atoms): 1,968 to 5,319 s each on 4 vCPUs (AMD EPYC, Intel Xeon).", "r²SCAN relaxation, 122 runs (152 atoms): 125 to 1,780 s each on 16 vCPUs (AMD EPYC, Intel Xeon).", "HSE06 single point, 4 runs (152 atoms): 335 to 426 s each on 16 vCPUs (AMD EPYC)."]}